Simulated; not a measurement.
{"material": "amorphous InGaZnO₄", "defect": "Ca in place of Zn", "method": "These results are calculated by density functional theory, in the hybrid HSE06 unless a key names another functional. The film is modelled by 6 periodic cells, with no surface, which were chosen from 8 for a low energy and a wide gap. First the learned potential PET-MAD-S 1.6 quenched them from the melt at about 60 K/ps, with springs to keep hot anions from pairing. r²SCAN then aged each by keeping whichever of over 100 local disturbances lowered it, and r²SCAN+rVV10 relaxed it to zero stress. Plain r²SCAN then relaxed its atoms once more. Each site is a random Zn atom of a cell. The film only relaxes about the defect, and isn't melted or annealed with it, so an impurity that was there during growth may be bonded otherwise. Our plane-wave PAW DFT code relaxed each charge at fixed volume and spin, first in r²SCAN (500 eV) from distorted starts and from the neighbouring charges' structures, and then in HSE06 (450 eV) from the best of those, at the k-point (¼, ¼, ¼), with Γ too for the band edges. Spin–orbit coupling and zero-point motion are left out. Charged cells have Kumagai and Oba's correction, and vertical levels that of Gake et al., both in our own code, with the film's dielectric constants from perturbation theory in r²SCAN, at Γ in one to three of its cells.", "known_error": "In our tests, mostly on vacancies, H and main-group guests in oxides and nitrides, a site's thermodynamic level in HSE06 moved by 0.05 eV in VASP at the same structures (root mean square), by 0.2 in a cell four times as large, and by 0.2 with 60% more starts, which moved a mean of six sites by 0.1. Most hardly moved, and a few by 1 eV or more. Those starts moved HSE06's vertical levels by 0.4 eV, and formation energies in both HSE06 and r²SCAN by 0.2, apart from two sites in Si₃N₄. Where we compared them, HSE06's gaps of such cells lay from about 1.5 eV under measured ones (SiO₂ and AlN) to about 1 over (Nb₂O₅), so whether a level near an edge is in a real film's gap isn't settled.", "check_against_measurements": "In HSE06, eleven vertical levels in amorphous oxides were 0.9 eV from measured absorption, photoemission and detrapping energies (root mean square), which misses our bar of 0.6, though an absorption also has the attraction that these leave out. The error in a change was 1.2 eV, against 2.1 for predicting none. HSE06's thermodynamic levels in two silicate glasses failed against redox potentials in melts: under 80% of pairs were in order, and changes were worse than predicting none. A melt compensates each charge and these cells don't, and the errors follow the defect's charge, by about 1 eV for each unit.", "definitions": "A level is the Fermi level at which two relaxed charges are equal in energy, whatever barrier lies between them. A vertical level keeps the atoms of its first charge, and has no attraction between electron and hole. Each method's edges are its own highest filled and lowest empty levels of the same cell with nothing added. They can be tail states, and they and the film's own traps can lie on the miscoordinated atoms that a fast quench leaves. U is the level at which a charge gains an electron less that at which it loses one. It is given only at sites where every carrier is on or beside the defect, and the spin on the Ca changes in both steps with no bond between anions made or broken, so its mean needn't be the difference of the mean levels. A carrier counts as spread if under about half of it lies in a sphere of 15 atoms' volume. So small a cell can't hold a shallow, hydrogen-like state. A state with no unpaired electron is spin-restricted. Each method has its own state of each charge, which is the lowest that it found, except that one with a spread carrier has to be 0.7 eV lower to count, and one with a carrier trapped elsewhere 0.5 eV. Charges that weren't tried can be lower, as the film itself can trap further carriers. A bond is any contact within 0.45 Å of the covalent radii's sum that no third atom bridges at over 80°. Formation energies have the Fermi level at the method's own valence edge, and exchange atoms with fcc Ca and hcp Zn. They leave out what the glass itself gained, where undoing the defect shows a gain. If the Ca held all the change, its formal valence would be the charge plus 2. An atom's spin or share is that in its Voronoi cell.", "charges_tried": ["+1", "0", "−1"], "site": "5 of 6", "place_angstrom": [9.54, 2.65, 6.36], "bonds_of_the_Zn_that_was_there_in_r2scan": "O at 1.93, O at 2.00, O at 2.04, O at 2.11, O at 2.22 Å", "the_host_cells_atoms_by_number_of_bonds_in_r2scan": {"Ga": {"4": 8, "5": 6, "6": 1}, "In": {"5": 9, "6": 6}, "O": {"3": 26, "4": 33, "5": 1}, "Zn": {"4": 9, "5": 6}}, "structure_before_relaxing_made_from_the_r2scan_host": {"lattice_angstrom": [[10.6, -0.059, 0.395], [-0.066, 11.175, 0.141], [0.393, 0.138, 10.858]], "positions_angstrom": {"Ga1": [1.38, 1.58, 4.5], "Ga2": [7.53, 7.0, 7.79], "Ga3": [9.62, 3.79, 11.62], "Ga4": [6.83, 8.03, 1.94], "Ga5": [9.24, 5.79, 5.77], "Ga6": [1.79, 3.6, 10.09], "Ga7": [7.7, 9.01, 9.91], "Ga8": [8.9, 9.95, 2.84], "Ga9": [10.63, 9.94, 10.48], "Ga10": [6.16, 10.02, 4.34], "Ga11": [10.18, 0.3, 7.82], "Ga12": [4.55, 5.73, 8.02], "Ga13": [0.6, 0.94, 1.08], "Ga14": [3.79, 7.86, 2.95], "Ga15": [2.96, 10.73, 3.1], "In16": [4.74, 8.88, 8.29], "In17": [4.04, 1.18, 6.01], "In18": [5.61, 6.95, 5.17], "In19": [6.97, 5.19, 2.85], "In20": [2.23, 6.42, 6.03], "In21": [8.05, 1.34, 9.71], "In22": [6.56, 4.03, 5.97], "In23": [4.73, 2.64, 8.94], "In24": [10.04, 5.07, 8.82], "In25": [2.7, 0.05, 8.93], "In26": [8.59, 1.82, 3.44], "In27": [10.65, 8.45, 7.77], "In28": [0.81, 7.82, 3.64], "In29": [9.82, 7.12, 0.9], "In30": [0.23, 4.5, 3.02], "O31": [0.6, 2.84, 11.37], "O32": [8.21, 6.08, 9.19], "O33": [2.21, 4.14, 2.46], "O34": [0.51, 6.43, 2.05], "O35": [2.48, 11.25, 4.87], "O36": [0.88, 3.6, 8.49], "O37": [1.32, 8.24, 10.39], "O38": [10.33, 5.34, 10.89], "O39": [8.12, 6.76, 2.06], "O40": [5.58, 7.15, 3.04], "O41": [2.74, 2.77, 5.14], "O42": [0.54, 1.57, 6.31], "O43": [2.83, 6.67, 3.99], "O44": [5.39, 4.55, 9.18], "O45": [3.86, 10.44, 7.25], "O46": [8.47, 1.33, 7.61], "O47": [1.84, 1.09, 2.49], "O48": [6.68, 8.7, 5.5], "O49": [3.15, 2.37, 10.46], "O50": [8.86, 3.96, 2.55], "O51": [7.97, 11.05, 4.67], "O52": [1.2, -0.35, -0.07], "O53": [6.78, 8.56, 8.34], "O54": [3.13, 1.77, 7.86], "O55": [9.65, 8.81, 4.06], "O56": [5.58, 0.54, 4.77], "O57": [8.51, 3.34, 10.25], "O58": [6.19, 5.92, 7.02], "O59": [2.16, 9.14, 2.52], "O60": [5.65, 2.38, 6.96], "O61": [4.06, 10.01, 10.06], "O62": [4.07, 7.58, 6.56], "O63": [4.29, 9.35, 4.07], "O64": [10.51, 2.56, 4.36], "O65": [3.48, 7.29, 1.2], "O66": [7.12, 10.67, 10.28], "O67": [7.86, 2.65, 5.19], "O68": [10.95, 5.73, 5.14], "O69": [5.98, 4.92, 0.96], "O70": [9.68, 0.44, 2.34], "O71": [9.35, 9.18, 1.2], "O72": [4.34, 11.2, 1.99], "O73": [1.4, 8.38, 5.66], "O74": [4.21, 7.08, 9.25], "O75": [0.95, 6.62, 7.83], "O76": [9.0, 7.33, 6.73], "O77": [7.11, 1.85, 1.99], "O78": [5.32, 4.84, 4.45], "O79": [6.61, 8.07, 11.09], "O80": [1.01, 10.21, 8.31], "O81": [9.51, 10.02, 7.08], "O82": [9.87, 11.61, 9.85], "O83": [7.02, 9.69, 2.68], "O84": [9.47, 8.56, 9.65], "O85": [2.6, 5.19, 10.42], "O86": [4.55, 2.83, 2.53], "O87": [6.02, 1.85, 10.33], "O88": [9.13, 4.42, 7.02], "O89": [7.72, 5.6, 4.8], "O90": [3.25, 4.88, 7.04], "Zn91": [2.38, 8.95, 0.52], "Zn92": [7.26, 0.97, 6.08], "Zn93": [7.14, 4.77, 10.0], "Zn94": [3.66, 4.05, 3.83], "Zn95": [3.07, 9.4, 5.75], "Zn96": [8.57, 9.28, 5.63], "Zn97": [1.99, 3.18, 6.99], "Zn98": [5.28, 6.62, 10.97], "Zn99": [5.12, -0.26, 0.12], "Zn100": [5.55, 1.21, 2.92], "Zn101": [2.28, 5.76, 1.36], "Zn102": [5.82, 2.95, 1.01], "Zn103": [2.97, 2.49, 1.53], "Zn104": [2.14, 6.77, 9.43], "Ca105": [9.54, 2.65, 6.36]}}, "gap_in_hse06_ev": 2.5, "gap_in_r2scan_ev": 1.34, "levels": [{"charges": "+1/0", "above_valence_edge_in_hse06_ev": 0.78, "below_conduction_edge_in_hse06_ev": 1.73, "above_valence_edge_in_r2scan_ev": 0.02, "notes_on_hse06": ["Here a carrier lies mainly on the film's atoms beyond the defect's first neighbours at charge +1, in a trap that the film has anyway or that the defect made."]}, {"charges": "0/−1", "above_valence_edge_in_hse06_ev": null, "below_conduction_edge_in_hse06_ev": null, "notes_on_hse06": ["Here there is no value, as a carrier is spread over the cell at charge −1."]}], "states_in_hse06": [{"charge": "+1", "unpaired_electrons": 1, "carriers": "some trapped elsewhere in the film", "lowest_of_the_charges_tried_at_fermi_levels": "below 0.78 eV", "formation_energy_in_r2scan_ev": -2.75, "correction_included_in_hse06_ev": 0.2, "bonds_of_the_added_Ca": "O at 2.17, O at 2.22, O at 2.24, O at 2.27, O at 2.36 Å", "atoms_with_most_spin": [{"atom": "O51", "spin": 0.86, "from_the_added_atom_angstrom": 3.6, "bonds": "Zn at 2.05, Zn at 2.18, In at 2.36 Å"}], "other_minima": [{"uncorrected_energy_over_this_in_hse06_ev": 0.65, "unpaired_electrons": 1, "carriers": "on or beside the defect"}], "unpaired_electrons_tried_in_either_method": [1], "starts": {"HSE06": 3, "r²SCAN": 15}, "largest_force_ev_per_angstrom": 0.016, "relaxed_positions_of_atoms_that_moved_over_0.15_angstrom": {"Ga10": [5.93, 9.88, 4.33], "In24": [10.01, 5.22, 8.85], "O32": [8.16, 6.2, 9.33], "O36": [0.79, 3.65, 8.37], "O42": [0.77, 1.44, 6.36], "O51": [8.15, 11.23, 4.93], "O56": [5.75, 0.46, 4.74], "O72": [4.44, 11.03, 2.02], "O83": [7.08, 9.73, 2.84], "O88": [8.86, 4.73, 7.15], "Zn92": [7.27, 1.14, 6.24], "Ca105": [9.71, 2.84, 6.52]}}, {"charge": "0", "unpaired_electrons": 0, "lowest_of_the_charges_tried_at_fermi_levels": "above 0.78 eV", "formation_energy_in_r2scan_ev": -2.73, "bonds_of_the_added_Ca": "O at 2.16, O at 2.22, O at 2.23, O at 2.25, O at 2.34 Å", "unpaired_electrons_tried_in_either_method": [0], "starts": {"HSE06": 1, "r²SCAN": 7}, "largest_force_ev_per_angstrom": 0.015, "relaxed_positions_of_atoms_that_moved_over_0.15_angstrom": {"O32": [8.17, 6.2, 9.31], "O42": [0.74, 1.45, 6.38], "O88": [8.88, 4.71, 7.14], "Ca105": [9.64, 2.8, 6.49]}}, {"charge": "−1", "unpaired_electrons": 1, "carriers": "some spread over the cell", "bonds_of_the_added_Ca": "O at 2.16, O at 2.22, O at 2.23, O at 2.25, O at 2.34 Å", "atoms_with_most_spin": [{"atom": "In19", "spin": 0.03, "from_the_added_atom_angstrom": 5.1, "bonds": "O at 2.10, O at 2.12, O at 2.14, O at 2.29, O at 2.34, O at 2.42 Å"}], "unpaired_electrons_tried_in_either_method": [1], "starts": {"HSE06": 2, "r²SCAN": 11}, "largest_force_ev_per_angstrom": 0.012, "relaxed_positions_of_atoms_that_moved_over_0.15_angstrom": {"In24": [10.01, 5.22, 8.85], "O32": [8.17, 6.21, 9.31], "O42": [0.74, 1.45, 6.37], "O88": [8.87, 4.71, 7.14], "Ca105": [9.64, 2.8, 6.49]}}]}